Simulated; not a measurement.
{"formula": "KNaOsO4", "space_group": "I-4", "property": "relaxed structure and formation energy", "method": {"name": "r²SCAN", "program": "dft", "known_error": "On oxides and halides in our tests, it missed measured formation enthalpies by 0.07 eV per atom and volumes by 1% on average. Its competing phases and elements may have used any of our builds. Put on one zero, their energies agreed within 0.13 meV per atom in nine of ten, but about one magnetic run in fifty ended in another state."}, "notes": ["A learned potential took the relaxation's first steps, and DFT finished it. No distortion of lower symmetry was looked for, except any that an order of spins or orbitals brings, so the crystal may be unstable against one.", "The values with spin–orbit coupling rest on a further run, with no atom moved. All the others leave it out.", "The hull is built from a list of measured and predicted phases of these elements, in the same method. Most of those were relaxed by a learned potential and then loosely by DFT, which in a few left the potential's cell as it was.", "In our tests the cohesive energies of 22 transition metals missed by 0.4 eV per atom on average, and a compound carries its elements' errors in proportion.", "The formation energy is relative to bcc K, bcc Na, hcp Os and O₂ molecules.", "Our list of phases has no other structure of this formula, so none was compared.", "The gap in r²SCAN is typically 20 to 30% too narrow, by our tests."], "values": {"formation_energy_eV_per_atom": -1.454, "energy_above_hull_meV_per_atom": 98, "cohesive_energy_eV_per_atom": 4.51, "band_gap_eV": 1.47, "gap_is_direct": false, "least_direct_gap_eV": 1.67, "density_g_per_cm3": 3.9, "volume_Å3_per_atom": 19.24, "magnetic_order": "none", "formation_energy_with_spin_orbit_eV_per_atom": -1.457, "band_gap_with_spin_orbit_eV": 1.43, "least_direct_gap_with_spin_orbit_eV": 1.59, "dimensions_of_bonding": 3, "is_polar": false, "nearest_neighbours_Å": {"Os–O": 1.77, "Na–O": 2.29, "K–O": 2.8}, "neighbours": {"K": "8 O (4 at 2.80 and 4 at 3.06 Å)", "Na": "4 O at 2.29 Å [NaO₄ tetrahedron]", "Os": "4 O at 1.77 Å [OsO₄, with angles of 95 and 144°]", "O": "1 Os at 1.77 Å, 1 Na at 2.29 Å and 2 K at 2.80 and 3.06 Å"}, "shortest_distances_of_other_pairs_Å": {"K–Os": 3.54, "Na–Os": 3.54, "K–Na": 3.73}, "lowest_mixture_of_other_formulas": [{"formula": "K2OsO4", "space_group": "Amm2", "share_of_atoms": 0.5, "formation_energy_eV_per_atom": -1.574, "structure_is_from": "our own calculations"}, {"formula": "Na2OsO4", "space_group": "Pba2", "share_of_atoms": 0.5, "formation_energy_eV_per_atom": -1.529, "structure_is_by_analogy": true}], "energy_above_that_mixture_meV_per_atom": 98}, "structure": {"cell": {"a": 6.008, "c": 7.464}, "sites": [["K", "2a", 0, 0, 0], ["Na", "2b", 0, 0, 0.5], ["Os", "2c", 0, 0.5, 0.25], ["O", "8g", 0.1595, 0.2688, 0.3233]], "relaxed_in": "r²SCAN", "before_relaxation": {"source": "a calculated one from the Alexandria database", "space_group": "I-4", "cell": {"a": 6.107, "c": 7.696}, "sites": [["K", "2a", 0, 0, 0], ["Na", "2b", 0, 0, 0.5], ["Os", "2c", 0, 0.5, 0.25], ["O", "8g", 0.1554, 0.2675, 0.3229]]}}, "notes_on_the_results": {"notes": ["Through its 4 O, Na shares corners with 4 Os. Through its 4 O, Os shares corners with 4 Na. That count leaves out K.", "No moments survive from a start with parallel spins.", "The band gap is indirect, from Γ to the zone-boundary point k = (0, 0, 1). The least direct gap lies at Γ. Here k is in the reciprocal axes of the conventional cell."]}, "run_times": {"relaxation_and_ground_state": ["The learned potential PET-MAD, first guess at the structure, which DFT may not use (7 atoms): 11 s on 4 vCPUs (AMD EPYC).", "r²SCAN single point, 3 runs (7 atoms): from 5 s (4×4×4 k-mesh) to 10 s (288 k-points) on 4 vCPUs, summing to 23 s.", "r²SCAN relaxation (7 atoms, 4×4×4 k-mesh, 6 steps): 7 s on 4 vCPUs (Intel Xeon).", "r²SCAN single point with band energies, 2 runs (7 atoms, 4×4×4 k-mesh): 5 s (bands at 6 k-points) and 9 s (bands at 73 k-points) on 4 vCPUs.", "r²SCAN+SOC single point with band energies (7 atoms, 4×4×4 k-mesh, bands at 9 k-points): 17 s on 4 vCPUs (Intel Xeon).", "Together these used 4.8 vCPU-minutes."]}}